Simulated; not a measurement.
{"material": "Sc₅Pb₃ on AlN(0001)", "family": "contacts to nitride semiconductors", "design": {"semiconductor": "AlN", "face": "(0001)", "contact": "Sc5Pb3"}, "name": "Sc₅Pb₃ on AlN(0001)", "semiconductor": "AlN", "semiconductor_face": "(0001)", "contact": "Sc5Pb3", "contact_structure": "relaxed from COD 2310215", "contact_space_group": "P6_3/mcm", "spin": "none, so any magnetic order is left out", "terminating_element": null, "segregated_element": null, "method": "Periodic cells of alternating semiconductor and contact, each with two interfaces and its own orientation of the contact, which takes the strain. The learned potential PET-MAD chose each cell's endings and arrangement. Our DFT code then relaxed all but the semiconductor's middle in r²SCAN (with that build's own PAW datasets, at 510 eV). That build's own runs of the bulk crystals set its energies and levels against tables of the crystals' lattices, energies of formation and HSE06 band edges. Those tables and the comparison with measurements were made beforehand, with older builds of our DFT code. The potential searched the cell twice, on slabs with 6 and with 12 Å of the contact, and the first structure was kept unless the second was over 0.02 J/m² lower by that potential. A barrier joins r²SCAN's Fermi level to the bulk's HSE06 band edges through the electrostatic potential in that middle, with spin–orbit coupling in the valence edge. It is the named face's, and the interface energy is the mean of that face's and the opposite one's. The interface energy is against the bulk semiconductor and the strained contact, whose strain energy is the learned potential's, at the chemical potentials given, which are in the middle of any range that is left free, and against the pure element for any added atoms. That with no reservoir has each cell at the potentials that favour it least, of those that the two crystals allow. A relaxation has settled once its forces are under 0.12 eV/Å and the next step promises under 0.03 eV, or once they are under 0.35 eV/Å and two steps have gained under 0.03 eV.", "check_against_measurements": {"summary": "This method failed its comparison with measurements on such contacts. Against published electron barriers of 13 contacts on GaN and AlN, it was 1.16 eV off (root mean square), though studies of n-type and p-type layers differ by more than that among themselves. Within one study, the difference between two contacts was 1.00 eV off, which is worse than the 0.42 eV of predicting none. AlGaN₂, BN, most compounds and interface energies are unchecked. That comparison came before the search was made to favour stoichiometric faces, and a rerun of most of its cases was still worse than predicting none. The calculated gaps of GaN and AlN are 3.15 and 5.61 eV, against a measured 3.43 (Liu et al., MRS Proceedings) and 6.02 (Physical Review B 82, 075208, 2010). So these values are this method's, and aren't known to be a real contact's.", "properties": {}}, "notes": ["with one cell, the barrier is that of the arrangement found, and another search could give a different one", "on this polar face the barrier is rough, as the potential's slope in the semiconductor's middle is followed in a straight line to the face", "every interface is clean and at 0 K; the search lets the outer 3 to 4 Å of each crystal mix, which for a reactive metal can take up most or all of the contact, as that may be only 11 Å thick", "the search is short and can miss the lowest arrangement, and the barriers have no image lowering or band bending", "the k-mesh is shifted to leave out the zone's centre, so states at a band's very edge aren't sampled; a negative barrier means that the Fermi level lies in the band, and its size is rough", "VASP supplied the band edges' small steps from the k-mesh to the true extrema, and the spin–orbit shift", "in choosing the cells, any more or less N than a stoichiometric face has was priced at whichever end of the semiconductor's range of chemical potentials favours it least", "the search could add or remove outer atoms, so the element that meets the contact needn't be the one that usually ends this face"], "electron_barrier_eV": 2.24, "hole_barrier_eV": 3.37, "hse06_band_gap_eV": 5.61, "interface_energy_J_per_m2": 1.23, "interface_energy_with_no_reservoir_J_per_m2": 1.52, "values_are": "means over the cells", "cells_without_a_result": 0, "barrier_standard_error_eV": 0.27, "barrier_standard_error_is": "from the 0.27 eV by which such a contact's cells usually scatter", "chemical_potentials_against_the_elements_eV": {"Al": -1.63, "N": -1.63, "Sc": -0.5, "Pb": -0.83}, "cells": [{"contact_face": "(0001)", "contact_strains_percent": [-3.4, -3.4], "area_angstrom2": 58.5, "formula": "Al62N63Pb12Sc21", "electron_barrier_eV": 2.24, "hole_barrier_eV": 3.37, "interface_energy_J_per_m2": 1.23, "rough_electron_barrier_at_the_opposite_face_eV": 1.85, "k_mesh": [4, 4, 1], "largest_force_eV_per_angstrom": 0.171, "relaxation_settled": true, "thickest_mixed_layer_angstrom": 0.0, "contact_atoms": 33, "contact_atoms_over_3.6_angstrom_from_the_semiconductors": 20, "structure_from_the_learned_potential": {"lattice_angstrom": [[-1.553, 8.069, 0.0], [-6.212, -5.38, 0.0], [-2.519, -0.847, 36.246]], "species": ["Sc", "Sc", "Sc", "Pb", "Pb", "Pb", "Sc", "Sc", "Sc", "Sc", "N", "N", "N", "N", "N", "N", "N", "Al", "Al", "Al", "Al", "Al", "Al", "Al", "N", "N", "N", "N", "N", "N", "N", "Al", "Al", "Al", "Al", "Al", "Al", "Al", "N", "N", "N", "N", "N", "N", "N", "Al", "Al", "Al", "Al", "Al", "Al", "Al", "N", "N", "N", "N", "N", "N", "N", "Al", "Al", "Al", "Al", "Al", "Al", "Al", "N", "N", "N", "N", "N", "N", "N", "Al", "Al", "Al", "Al", "Al", "Al", "Al", "N", "N", "N", "N", "N", "N", "N", "Al", "Al", "Al", "Al", "Al", "Al", "Al", "N", "N", "N", "N", "N", "N", "N", "Al", "Al", "Al", "Al", "Al", "Al", "Al", "N", "N", "N", "N", "N", "N", "N", "Al", "Al", "Al", "Al", "Al", "Al", "Al", "N", "N", "N", "N", "N", "N", "N", "Al", "Al", "Al", "Al", "Al", "Al", "Sc", "Pb", "Pb", "Pb", "Sc", "Sc", "Sc", "Sc", "Sc", "Pb", "Pb", "Pb", "Sc", "Sc", "Sc", "Sc", "Sc", "Pb", "Pb", "Pb", "Sc", "Sc", "Sc"], "cartesian_positions_angstrom": [[-7.18, 0.933, -15.127], [-4.084, -2.638, -15.077], [-2.411, 1.555, -14.57], [-4.763, -0.006, -13.678], [-2.892, 4.482, -13.718], [-6.006, -4.556, -13.652], [-4.898, 2.764, -12.504], [-6.508, -2.064, -12.024], [-3.144, -1.63, -11.764], [-1.48, 6.395, -11.712], [-4.654, -2.609, -10.448], [-4.645, 2.689, -10.379], [-6.34, -0.007, -10.346], [-3.127, 5.498, -10.349], [-1.46, 2.695, -10.328], [-3.119, -0.084, -10.271], [-7.729, 2.584, -10.228], [-3.055, 1.762, -9.807], [-4.654, 4.475, -9.714], [-6.165, -3.665, -9.699], [-4.746, -0.838, -9.643], [-1.636, 4.449, -9.622], [-6.144, 1.794, -9.601], [-1.561, -0.838, -9.526], [-3.095, 1.792, -7.867], [-4.662, 4.488, -7.838], [-6.187, -3.6, -7.815], [-4.691, -0.893, -7.784], [-1.581, 4.481, -7.77], [-6.182, 1.781, -7.754], [-1.556, -0.888, -7.696], [-1.55, 2.668, -7.193], [-4.625, 2.69, -7.18], [-4.659, -2.691, -7.174], [-3.128, 0.021, -7.166], [-7.743, 2.692, -7.143], [-3.124, 5.378, -7.139], [-6.232, -0.008, -7.138], [-4.656, -2.691, -5.294], [-6.219, -0.005, -5.271], [-3.117, 0.008, -5.286], [-4.649, 2.693, -5.298], [0.008, 0.002, -5.272], [-1.55, 2.681, -5.304], [-3.113, 5.374, -5.271], [-6.21, -3.585, -4.67], [-1.558, 4.474, -4.668], [-4.66, -0.898, -4.668], [-6.205, 1.794, -4.669], [-1.556, -0.893, -4.674], [-3.103, 1.795, -4.669], [-4.662, 4.48, -4.665], [-6.212, -3.586, -2.781], [-1.553, 4.483, -2.781], [-4.659, -0.897, -2.781], [-6.212, 1.793, -2.781], [-1.553, -0.897, -2.781], [-3.106, 1.793, -2.781], [-4.659, 4.483, -2.781], [-4.659, -2.69, -2.193], [-6.212, 0.0, -2.193], [-3.106, 0.0, -2.193], [-4.659, 2.69, -2.193], [0.0, 0.0, -2.193], [-1.553, 2.69, -2.193], [-3.106, 5.38, -2.193], [-4.659, -2.69, -0.294], [-6.212, 0.0, -0.294], [-3.106, 0.0, -0.294], [-4.659, 2.69, -0.294], [0.0, 0.0, -0.294], [-1.553, 2.69, -0.294], [-3.106, 5.38, -0.294], [-6.212, -3.586, 0.294], [-1.553, 4.483, 0.294], [-4.659, -0.897, 0.294], [-6.212, 1.793, 0.294], [-1.553, -0.897, 0.294], [-3.106, 1.793, 0.294], [-4.659, 4.483, 0.294], [-6.212, -3.586, 2.193], [-1.553, 4.483, 2.193], [-4.659, -0.897, 2.193], [-6.212, 1.793, 2.193], [-1.553, -0.897, 2.193], [-3.106, 1.793, 2.193], [-4.659, 4.483, 2.193], [-4.659, -2.69, 2.781], [-6.212, 0.0, 2.781], [-3.106, 0.0, 2.781], [-4.659, 2.69, 2.781], [0.0, 0.0, 2.781], [-1.553, 2.69, 2.781], [-3.106, 5.38, 2.781], [-4.659, -2.69, 4.718], [-6.209, -0.002, 4.681], [-3.109, -0.001, 4.685], [-4.659, 2.69, 4.684], [-0.001, 0.003, 4.72], [-1.549, 2.689, 4.725], [-3.105, 5.381, 4.689], [-6.206, -3.586, 5.273], [-1.548, 4.501, 5.248], [-4.66, -0.884, 5.253], [-6.201, 1.784, 5.244], [-1.567, -0.9, 5.25], [-3.12, 1.786, 5.245], [-4.648, 4.476, 5.252], [-6.197, 1.764, 7.154], [-4.634, 4.47, 7.172], [-6.202, -3.587, 7.286], [-3.135, 1.785, 7.162], [-1.544, 4.514, 7.17], [-4.65, -0.869, 7.176], [-1.58, -0.901, 7.174], [-1.617, 2.723, 7.64], [-4.586, -2.644, 7.694], [-7.753, 2.612, 7.662], [-3.103, 5.382, 7.75], [-4.681, 2.681, 7.756], [-3.11, 0.013, 7.756], [-6.199, -0.001, 7.772], [-4.697, 2.608, 9.66], [-4.685, -2.619, 9.604], [-3.032, 5.428, 9.668], [-1.601, 2.684, 9.558], [-7.728, 2.671, 9.585], [-6.217, -0.018, 9.747], [-3.091, -0.005, 9.739], [-6.22, -3.578, 9.596], [-1.495, -0.866, 10.211], [-1.558, 4.436, 10.21], [-3.122, 1.806, 10.234], [-4.664, -0.895, 10.344], [-6.235, 1.772, 10.372], [-4.651, 4.486, 10.532], [-2.474, 3.154, 12.718], [-4.417, -2.287, 12.944], [-0.33, -0.609, 12.844], [-6.388, -0.242, 13.139], [-3.158, 0.312, 13.104], [-5.334, 2.722, 13.376], [-3.441, 5.415, 14.434], [-0.394, 1.89, 14.46], [-1.915, -0.104, 16.078], [-1.289, 4.21, 16.111], [-4.09, -3.87, 16.125], [-4.653, -0.908, 16.07], [-6.848, 1.602, 16.163], [-3.564, 2.231, 16.163], [-3.49, 5.476, 17.754], [-0.352, 1.872, 17.765], [-0.366, -0.624, 19.407], [-2.552, 3.123, 19.363], [-4.429, -2.206, 19.44], [-3.215, 0.358, 19.065], [-5.393, 2.872, 19.232], [-6.499, -0.266, 19.083]]}, "structure_relaxed_in_r2scan": {"lattice_angstrom": [[-1.553, 8.069, 0.0], [-6.212, -5.38, 0.0], [-2.89, -0.948, 36.176]], "species": ["Sc", "Sc", "Sc", "Pb", "Pb", "Pb", "Sc", "Sc", "Sc", "Sc", "N", "N", "N", "N", "N", "N", "N", "Al", "Al", "Al", "Al", "Al", "Al", "Al", "N", "N", "N", "N", "N", "N", "N", "Al", "Al", "Al", "Al", "Al", "Al", "Al", "N", "N", "N", "N", "N", "N", "N", "Al", "Al", "Al", "Al", "Al", "Al", "Al", "N", "N", "N", "N", "N", "N", "N", "Al", "Al", "Al", "Al", "Al", "Al", "Al", "N", "N", "N", "N", "N", "N", "N", "Al", "Al", "Al", "Al", "Al", "Al", "Al", "N", "N", "N", "N", "N", "N", "N", "Al", "Al", "Al", "Al", "Al", "Al", "Al", "N", "N", "N", "N", "N", "N", "N", "Al", "Al", "Al", "Al", "Al", "Al", "Al", "N", "N", "N", "N", "N", "N", "N", "Al", "Al", "Al", "Al", "Al", "Al", "Al", "N", "N", "N", "N", "N", "N", "N", "Al", "Al", "Al", "Al", "Al", "Al", "Sc", "Pb", "Pb", "Pb", "Sc", "Sc", "Sc", "Sc", "Sc", "Pb", "Pb", "Pb", "Sc", "Sc", "Sc", "Sc", "Sc", "Pb", "Pb", "Pb", "Sc", "Sc", "Sc"], "cartesian_positions_angstrom": [[-7.182, 0.964, -15.119], [-4.053, -2.616, -15.073], [-2.45, 1.619, -14.51], [-4.773, 0.004, -13.631], [-2.901, 4.542, -13.658], [-6.01, -4.506, -13.626], [-4.892, 2.774, -12.459], [-6.54, -2.014, -12.018], [-3.124, -1.623, -11.781], [-1.484, 6.455, -11.755], [-4.651, -2.619, -10.393], [-4.647, 2.692, -10.334], [-6.329, -0.004, -10.288], [-3.13, 5.491, -10.265], [-1.461, 2.709, -10.294], [-3.113, -0.081, -10.235], [-7.735, 2.59, -10.169], [-3.051, 1.765, -9.822], [-4.657, 4.483, -9.705], [-6.161, -3.656, -9.707], [-4.742, -0.843, -9.65], [-1.633, 4.471, -9.622], [-6.147, 1.785, -9.6], [-1.56, -0.846, -9.517], [-3.096, 1.795, -7.836], [-4.665, 4.486, -7.798], [-6.188, -3.594, -7.789], [-4.689, -0.894, -7.759], [-1.581, 4.483, -7.739], [-6.182, 1.781, -7.725], [-1.557, -0.886, -7.664], [-1.549, 2.67, -7.206], [-4.626, 2.69, -7.186], [-4.66, -2.69, -7.179], [-3.13, 0.023, -7.178], [-7.742, 2.695, -7.158], [-3.125, 5.378, -7.148], [-6.231, -0.009, -7.148], [-4.656, -2.688, -5.278], [-6.219, -0.004, -5.258], [-3.117, 0.009, -5.274], [-4.648, 2.693, -5.28], [0.009, 0.004, -5.262], [-1.55, 2.681, -5.29], [-3.114, 5.375, -5.257], [-6.21, -3.584, -4.681], [-1.559, 4.474, -4.681], [-4.66, -0.896, -4.679], [-6.205, 1.794, -4.681], [-1.556, -0.892, -4.689], [-3.102, 1.795, -4.679], [-4.663, 4.481, -4.675], [-6.212, -3.586, -2.781], [-1.553, 4.483, -2.781], [-4.659, -0.897, -2.781], [-6.212, 1.793, -2.781], [-1.553, -0.897, -2.781], [-3.106, 1.793, -2.781], [-4.659, 4.483, -2.781], [-4.659, -2.69, -2.193], [-6.212, 0.0, -2.193], [-3.106, 0.0, -2.193], [-4.659, 2.69, -2.193], [0.0, 0.0, -2.193], [-1.553, 2.69, -2.193], [-3.106, 5.38, -2.193], [-4.659, -2.69, -0.294], [-6.212, 0.0, -0.294], [-3.106, 0.0, -0.294], [-4.659, 2.69, -0.294], [0.0, 0.0, -0.294], [-1.553, 2.69, -0.294], [-3.106, 5.38, -0.294], [-6.212, -3.586, 0.294], [-1.553, 4.483, 0.294], [-4.659, -0.897, 0.294], [-6.212, 1.793, 0.294], [-1.553, -0.897, 0.294], [-3.106, 1.793, 0.294], [-4.659, 4.483, 0.294], [-6.212, -3.586, 2.193], [-1.553, 4.483, 2.193], [-4.659, -0.897, 2.193], [-6.212, 1.793, 2.193], [-1.553, -0.897, 2.193], [-3.106, 1.793, 2.193], [-4.659, 4.483, 2.193], [-4.659, -2.69, 2.781], [-6.212, 0.0, 2.781], [-3.106, 0.0, 2.781], [-4.659, 2.69, 2.781], [0.0, 0.0, 2.781], [-1.553, 2.69, 2.781], [-3.106, 5.38, 2.781], [-4.656, -2.684, 4.68], [-6.213, -0.003, 4.676], [-3.105, -0.004, 4.679], [-4.656, 2.688, 4.68], [0.001, -0.002, 4.676], [-1.554, 2.69, 4.681], [-3.103, 5.383, 4.684], [-6.207, -3.588, 5.262], [-1.55, 4.484, 5.276], [-4.659, -0.889, 5.278], [-6.212, 1.788, 5.267], [-1.553, -0.892, 5.28], [-3.104, 1.785, 5.273], [-4.657, 4.484, 5.268], [-6.22, 1.783, 7.156], [-4.654, 4.484, 7.162], [-6.196, -3.59, 7.145], [-3.101, 1.785, 7.173], [-1.549, 4.476, 7.181], [-4.654, -0.879, 7.184], [-1.558, -0.891, 7.19], [-1.537, 2.672, 7.734], [-4.651, -2.68, 7.748], [-7.747, 2.693, 7.754], [-3.107, 5.376, 7.768], [-4.67, 2.684, 7.748], [-3.108, 0.003, 7.795], [-6.215, 0.007, 7.788], [-4.668, 2.607, 9.603], [-4.701, -2.617, 9.615], [-3.043, 5.421, 9.654], [-1.536, 2.645, 9.64], [-7.719, 2.708, 9.653], [-6.245, -0.002, 9.709], [-3.092, -0.014, 9.763], [-6.169, -3.579, 10.199], [-1.479, -0.883, 10.238], [-1.573, 4.436, 10.217], [-3.124, 1.81, 10.245], [-4.706, -0.874, 10.342], [-6.186, 1.778, 10.434], [-4.668, 4.448, 10.534], [-2.756, 3.144, 12.74], [-4.768, -2.414, 12.888], [-0.732, -0.714, 12.954], [-6.68, -0.25, 13.115], [-3.491, 0.266, 13.122], [-5.681, 2.731, 13.292], [-3.828, 5.328, 14.474], [-0.758, 1.823, 14.466], [-2.288, -0.183, 16.119], [-1.66, 4.13, 16.145], [-4.474, -3.946, 16.143], [-5.025, -0.988, 16.054], [-7.232, 1.526, 16.127], [-3.942, 2.15, 16.173], [-3.866, 5.384, 17.738], [-0.726, 1.793, 17.743], [-0.749, -0.703, 19.368], [-2.902, 3.05, 19.349], [-4.794, -2.305, 19.398], [-3.598, 0.282, 19.072], [-5.753, 2.774, 19.182], [-6.843, -0.325, 19.052]]}}], "notes_on_the_results": {"notes": ["the search could add or remove atoms at the chemical potentials given, as if from a reservoir, and the interface energy includes what that gained; had the two crystals been their only source, with pure elements left over, the same cells would give 1.52 J/m², or less if those elements reacted in turn"]}, "run_times": ["structure search with the learned potential PET-MAD (159 atoms): 542 s on 16 vCPUs (Intel Xeon).", "structure search with the learned potential PET-MAD (158 atoms): 714 s on 16 vCPUs (Intel Xeon).", "r²SCAN relaxation of a contact's cell in our DFT code (158 atoms): 301 s on 16 vCPUs (Intel Xeon).", "r²SCAN single point of a contact's cell in our DFT code (158 atoms): 97 s on 16 vCPUs (AMD EPYC).", "r²SCAN single point of the bulk semiconductor in our DFT code (4 atoms): 5 s on 16 vCPUs (Intel Xeon).", "r²SCAN single points of the bulk references in our DFT code, 4 runs (1 to 16 atoms): 3 to 21 s each on 8 vCPUs (AMD EPYC, Intel Xeon).", "r²SCAN single points of the bulk references in our DFT code, 2 runs (1 to 2 atoms): 4 to 7 s each on 16 vCPUs (AMD EPYC)."]}